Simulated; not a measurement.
{"formula": "K2Li4SbP", "space_group": "Pmm2", "property": "effective masses", "method": {"name": "r²SCAN without spin–orbit coupling or phonons, as the bare bands' conductivity masses, averaged over each edge's carriers at 300 K", "program": "The DFT code and BoltzTraP2 26.3.1", "known_error": "In our tests against HSE06 with spin–orbit coupling, r²SCAN's mean masses were 8% off for the electrons of 12 semiconductors and 13% off for the holes of nine, which were mostly too light."}, "notes": ["A carrier's mass is the harmonic mean over directions.", "The distance to the next band is the least at one k-point, among the states within 0.1 eV of the edge.", "Spin–orbit coupling on its heavy atoms can change the masses markedly."], "caution": "The crystal's structure or ground state is in some doubt; see the notes after the results.", "values": {"electron_mass_mₑ": 0.34, "electron_masses_by_direction_mₑ": {"along b": 0.25, "along c": 0.36, "along a": 0.47}, "electron_density_of_states_mass_mₑ": 0.33, "effective_density_of_conduction_states_at_300_K_per_cm3": 4.8e+18, "conduction_bottom_at": "Γ", "distance_to_the_next_conduction_band_eV": 0.52, "hole_mass_mₑ": 0.5, "hole_masses_by_direction_mₑ": {"along a": 0.2, "along b": 1.1, "along c": 13}, "hole_density_of_states_mass_mₑ": 1.2, "effective_density_of_valence_states_at_300_K_per_cm3": 3.1e+19, "valence_top_at": "Γ", "distance_to_the_next_valence_band_eV": 0.64}, "structure": {"cell": {"a": 4.54, "b": 6.807, "c": 6.382}, "sites": [["K", "1a", 0, 0, 0], ["K", "1d", 0.5, 0.5, 0.2029], ["Li", "2g", 0, 0.1828, 0.4844], ["Li", "2h", 0.5, 0.2864, 0.6771], ["Sb", "1b", 0, 0.5, 0.7612], ["P", "1c", 0.5, 0, 0.4295]], "relaxed_in": "r²SCAN", "starting_structure": "a calculated one from the Open Quantum Materials Database"}, "ground_state": {"method": "r²SCAN", "program": "dft", "energy_above_hull_meV_per_atom": 47, "magnetic_order": "none"}, "notes_on_the_results": {"notes": ["The remaining notes are on the crystal's structure and ground state.", "Without spin–orbit coupling, a narrow gap in r²SCAN of a compound of Sb, Te, Hg or Tl can be too wide as well as too narrow."]}, "run_times": {"this_property": ["r²SCAN single point with band energies, 2 runs (8 atoms, 48 k-points): 17 s (bands at 60 k-points) and 19 s (bands at 129 k-points) on 4 vCPUs (Intel Xeon).", "r²SCAN single point with band energies, 4 runs (8 atoms, 48 k-points): from 8 s (bands at 249 k-points) to 19 s (bands at 320 k-points) on 16 vCPUs, summing to 50 s.", "BoltzTraP2, band interpolation and Boltzmann transport (8 atoms, 2 bands, 658 irreducible k-points): 20 s on 4 vCPUs (AMD EPYC).", "Together these used 17 vCPU-minutes."]}}